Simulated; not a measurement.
{"formula": "Y5Ru2Bi", "space_group": "I4/mcm", "property": "Bader charges", "method": {"name": "r²SCAN, with Bader's analysis of the density", "program": "our DFT code", "known_error": "In our tests on over 100 crystals, our DFT code's and VASP's mean charges of an element differed by 0.01 e in the median, and by about 0.3 e at most, in perchlorates, where our DFT code's match a calculation with all the electrons."}, "notes": ["Sites are numbered by element in the order of the structure's list, and are given only where an element's atoms differ by 0.05 e or more.", "A Bader charge is not an oxidation state: in a salt it's usually smaller, and in an alloy it also counts how the atoms share the space.", "Our own script averages the atoms' charges, and gives any maximum of the density on a bond between two like atoms of a non-metal or metalloid to those atoms.", "Electrons between the atoms, as in an electride, count as an atom's unless the density has a maximum there.", "The values leave out spin–orbit coupling."], "structure": {"cell": {"a": 7.746, "c": 13.765}, "sites": [["Y", "4c", 0, 0, 0], ["Y", "16l", 0.1562, 0.6562, 0.1316], ["Ru", "8h", 0.3595, 0.8595, 0], ["Bi", "4a", 0, 0, 0.25]], "relaxed_in": "r²SCAN", "starting_structure": "a calculated one from the Alexandria database"}, "values": {"mean_charges_e": {"Y": 1.36, "Ru": -2.42, "Bi": -1.99}, "charges_of_unlike_sites_e": {"Y1": 1.43, "Y2": 1.35}, "mean_basin_volumes_Å3": {"Y": 19.1, "Ru": 32.9, "Bi": 45.2}}, "ground_state": {"method": "r²SCAN", "program": "our DFT code", "energy_above_hull_meV_per_atom": 23, "magnetic_order": "none"}, "run_times": {"this_property": ["Our DFT code, r²SCAN single point with Bader charges (16 atoms, 245 k-points): 12 s on 16 vCPUs (AMD EPYC)."]}}